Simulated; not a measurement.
{"material": "Al0.75Sc0.25N with La on 8.33% of the cation sites, as a (0001) film at +1% biaxial strain", "wanted": "its permittivity, stiffness and piezoelectric constants", "series": ["Wurtzites with 4 La on cation sites, in a cell of 48 formula units, as a film at +1% strain: the host changes", "Al0.75Sc0.25N with 4 X on cation sites, in a cell of 48 formula units, as a film at +1% strain: the element X changes", "Al0.75Sc0.25N with 4 La on cation sites, in a cell of 48 formula units, as a film: the strain changes", "Al0.75Sc0.25N with n La on cation sites, in a cell of 48 formula units, as a film at +1% strain: the number n changes"], "method": "Plane-wave PAW DFT in our DFT code, at 0 K, in a neutral periodic cell of 48 formula units, Al32Sc12La4N48, with a smooth cutoff centred at 570 eV (510 in HSE06). Structures were searched with the learned potential PET-MAD, and relaxed on the forces of r²SCAN+rVV10. The cations are in one fixed quasi-random arrangement. The film is a bulk cell with no surfaces, whose plane is held at this strain from the same composition's stress-free wurtzite phase (positive is tensile). Its height is free. Values in r²SCAN, PBEsol and LDA are each relaxed again in that functional, on its own lattice. Gaps are between the last filled and the first empty level on four k-points that include Γ, after a search for lower electronic states, and HSE06's are on the r²SCAN+rVV10 structures. Optical permittivities and Born charges are by perturbation theory, on k-points that our DFT code refines. The ions' harmonic response, the stiffness and the Berry phases are by finite differences on the k-point (¼, ¼, ¼).", "definitions": "Permittivities are relative and at fixed strain, stiffnesses are at fixed field, and piezoelectric constants are the proper ones. All are those of one domain, with no part from moving walls, hopping defects or a change of phase. Axis 3 is c, from a cation to the anion that it bonds along c, and the tensors are averaged about it. d33f = e33/C33 and e31f = e31 − e33·C13/C33 are a clamped film's, kt² = e33²/(e33² + ε₀·ε33·C33), and the sound speed is the longitudinal one at open circuit. Stiffnesses are the slopes of the stress in the strained state, and C13 is that of σ3. The effective polar frequency is that at which one vibration with all the Born charges' strength would give the ions' part of the permittivity. The shifts are means along axis 3, for a field or a strain along it, and linearity is tested only there. Coordinations are Hoppe's effective ones.", "known_errors": ["Mean errors of r²SCAN+rVV10 against measurements at room temperature, with marks that were set beforehand: undoped wurtzites' stiffness, 5% on 15 values (mark 10%); undoped wurtzites' piezoelectric constants, 17% on 6 values (mark 20%); undoped wurtzites' static permittivity, 8% on 5 values (mark 15%); AlScN's stiffness, 5% on 14 values (mark 10%) and 8% on 6 changes with doping (mark 50%); AlScN's piezoelectric constants e, 10% on 11 values (mark 20%) and 22% on 2 changes with doping (mark 50%); AlScN's piezoelectric constants d, 13% on 7 values (mark 30%); d33 in wurtzite alloys other than AlScN, 57% on 4 values (mark 30%), which misses; their gain in d33, 37% on 6 changes with doping (mark 50%); AlN alloys' coupling, 36% on 7 values (mark 30%) and 65% on 2 changes with doping (mark 50%), which misses; AlN alloys' sound speed, 6% on 5 values (mark 7%) and 20% on 3 changes with doping (mark 50%); AlN alloys' static permittivity, 19% on 8 values (mark 20%); wurtzites' optical permittivity, 12% on 11 values (mark 10%) and 37% on 5 changes with doping (mark 50%), which misses.", "For AlN and its alloys alone, the sizes were off by these amounts: static permittivity −35 to +15% (9 values); constants e −13 to +24% (14 values); constants d −22 to +28% (9 values); coupling −4 to +94% (7 values); stiffness −16 to +14% (19 values); optical permittivity −6 to −3% (3 values).", "Most alloys' measured values are films' or resonators', and laboratories differ by up to about half, so that error may not all be the method's. Strained films, GaN's piezoelectric constants and hosts other than AlN, GaN and ZnO weren't checked against measurements.", "Against denser k-meshes, in three alloys, the semilocal permittivities, stiffnesses and e33 moved by 0.2% at most, and the shears' e by under 2%.", "In 8 polar cells VASP, along our DFT code's patterns of shifts, differed on average by 12.6% in the ions' part of ε33, 1.2% in e33 and 0.3% in C33.", "In 12 nitride alloys, the standard deviation between two or three quasi-random arrangements was 0 to 8% in e33, 1 to 12% in d33f and 0 to 5% in ε33."], "phases": {"wurtzite": {"static_permittivity_33": {"r²SCAN+rVV10": 15.27, "r²SCAN": 15.33, "PBEsol": 16.47, "LDA": 16.22}, "static_permittivity_11": {"r²SCAN+rVV10": 10.95, "r²SCAN": 10.98, "PBEsol": 11.56, "LDA": 11.39}, "optical_permittivity_33": {"r²SCAN+rVV10": 5.44, "r²SCAN": 5.41, "PBEsol": 5.99, "LDA": 5.93}, "optical_permittivity_11": {"r²SCAN+rVV10": 5.29, "r²SCAN": 5.26, "PBEsol": 5.79, "LDA": 5.75}, "e33_C_per_m2": {"r²SCAN+rVV10": 2.48, "r²SCAN": 2.42, "PBEsol": 2.69, "LDA": 2.8}, "e31_C_per_m2": {"r²SCAN+rVV10": -0.62, "r²SCAN": -0.59, "PBEsol": -0.66, "LDA": -0.69}, "e15_C_per_m2": {"r²SCAN+rVV10": -0.37, "r²SCAN": -0.35, "PBEsol": -0.37, "LDA": -0.4}, "d33f_pm_per_V": {"r²SCAN+rVV10": 11.36, "r²SCAN": 11.09, "PBEsol": 13.82, "LDA": 13.78}, "e31f_C_per_m2": {"r²SCAN+rVV10": -1.96, "r²SCAN": -1.87, "PBEsol": -2.27, "LDA": -2.4}, "thickness_coupling_kt2_percent": {"r²SCAN+rVV10": 17.3, "r²SCAN": 16.5, "PBEsol": 20.3, "LDA": 21.2}, "C33_GPa": {"r²SCAN+rVV10": 218, "r²SCAN": 218, "PBEsol": 195, "LDA": 203}, "C11_GPa": {"r²SCAN+rVV10": 261, "r²SCAN": 261, "PBEsol": 248, "LDA": 259}, "C12_GPa": {"r²SCAN+rVV10": 133, "r²SCAN": 129, "PBEsol": 130, "LDA": 139}, "C13_GPa": {"r²SCAN+rVV10": 117, "r²SCAN": 115, "PBEsol": 117, "LDA": 124}, "C44_GPa": {"r²SCAN+rVV10": 88, "r²SCAN": 88, "PBEsol": 82, "LDA": 85}, "sound_speed_along_c_km_per_s": {"r²SCAN+rVV10": 8.37, "r²SCAN": 8.34, "PBEsol": 8.04, "LDA": 8.16}, "gap_eV": {"r²SCAN+rVV10": 2.88, "r²SCAN": 2.92, "PBEsol": 2.49, "LDA": 2.44, "HSE06": 3.71}, "lattice_constants_A": {"r²SCAN+rVV10": [3.325, 5.04], "r²SCAN": [3.329, 5.055], "PBEsol": [3.33, 5.017], "LDA": [3.304, 4.968]}, "what_explains_them_in_r²SCAN+rVV10": {"c_over_a": 1.516, "mean_u": 0.398, "least_and_most_buckling_of_a_column_A": [0.17, 0.65], "volume_per_cation_site_A3": 24.13, "density_g_per_cm3": 3.772, "by_element": {"Al": {"coordination": 3.9, "bond_A": 1.92, "bader_charge_e": 2.49, "born_charge_11_33_e": [2.64, 2.76], "shift_against_N_pm_per_MV_per_cm": 0.34, "shift_against_N_pm_per_percent_of_strain": 1.1}, "La": {"coordination": 4.1, "bond_A": 2.335, "bader_charge_e": 1.8, "born_charge_11_33_e": [3.8, 3.81], "shift_against_N_pm_per_MV_per_cm": 0.42, "shift_against_N_pm_per_percent_of_strain": 1.44}, "Sc": {"coordination": 4.0, "bond_A": 2.103, "bader_charge_e": 1.89, "born_charge_11_33_e": [3.05, 3.36], "shift_against_N_pm_per_MV_per_cm": 0.61, "shift_against_N_pm_per_percent_of_strain": 2.36}, "N": {"coordination": 3.6, "bond_A": 1.96, "bader_charge_e": -2.28, "born_charge_11_33_e": [-2.84, -3.0]}}, "mean_stress_in_the_plane_GPa": 2.8, "effective_polar_frequency_11_33_per_cm": [543, 434], "ions'_part_of_the_permittivity_33": {"linear": 9.83, "between fields of ±1 MV/cm": 9.81}, "with_the_ions_clamped": {"e33_C_per_m2": -0.5, "C33_GPa": 351}, "ions'_part_of_e33_C_per_m2": {"linear": 2.98, "between strains of ±0.5%": 2.99}}}}, "changes": {"from": "Al0.75Sc0.25N with La on 8.33% of the cation sites, as a (0001) film at 0% biaxial strain", "the wurtzite phase's static permittivity along c": {"r²SCAN+rVV10": 0.55, "r²SCAN": 0.55, "PBEsol": 0.69, "LDA": 0.66, "methods_agree_on_the_sign": "yes"}, "the wurtzite phase's e33, in C/m²": {"r²SCAN+rVV10": 0.22, "r²SCAN": 0.22, "PBEsol": 0.25, "LDA": 0.26, "methods_agree_on_the_sign": "yes"}, "the wurtzite phase's d33 with its plane clamped, in pm/V": {"r²SCAN+rVV10": 1.7, "r²SCAN": 1.64, "PBEsol": 2.24, "LDA": 2.28, "methods_agree_on_the_sign": "yes"}, "the wurtzite phase's thickness coupling kt², in %": {"r²SCAN+rVV10": 2.9, "r²SCAN": 2.8, "PBEsol": 3.5, "LDA": 3.7, "methods_agree_on_the_sign": "yes"}, "the wurtzite phase's C33, in GPa": {"r²SCAN+rVV10": -16, "r²SCAN": -15, "PBEsol": -16, "LDA": -18, "methods_agree_on_the_sign": "yes"}}, "r²SCAN+rVV10_structure_of_the_wurtzite_phase": {"cell_A": [[9.974, 0.0, 0.0], [0.0, 11.517, 0.0], [0.0, 0.0, 10.081]], "fractional_positions": {"Al": "0.0005 0.0031 0.0005; 0.1598 0.2451 0.0178; 0.9997 0.1561 0.2547; 0.1640 0.4024 0.2537; 0.9935 0.9958 0.5000; 0.1555 0.2420 0.4958; 0.9969 0.1461 0.7490; 0.0023 0.4922 0.0260; 0.1637 0.9271 0.2549; 0.9977 0.5003 0.5046; 0.1604 0.7553 0.5194; 0.9897 0.6716 0.7491; 0.1599 0.9200 0.7465; 0.3358 0.1731 0.2650; 0.5054 0.4071 0.2707; 0.5107 0.2427 0.5023; 0.3291 0.4929 0.0261; 0.5011 0.7642 0.9982; 0.5081 0.9266 0.2559; 0.5065 0.7591 0.5028; 0.4996 0.9172 0.7459; 0.8417 0.2370 0.0147; 0.6653 0.1613 0.2567; 0.6724 0.9968 0.5046; 0.8351 0.2328 0.4973; 0.6742 0.1530 0.7461; 0.8309 0.7648 0.9924; 0.8277 0.9289 0.2509; 0.6723 0.5066 0.5020; 0.8342 0.7556 0.5137; 0.6692 0.6888 0.7440; 0.8384 0.9179 0.7495", "La": "0.1775 0.4090 0.7603; 0.0050 0.6859 0.2494; 0.8340 0.3993 0.7491; 0.6564 0.5120 0.9896", "Sc": "0.1651 0.7542 0.9710; 0.3220 0.0004 0.0102; 0.4941 0.2486 0.9923; 0.3323 0.9930 0.4788; 0.3301 0.1536 0.7333; 0.4993 0.4175 0.7174; 0.3394 0.6828 0.2335; 0.3299 0.5051 0.4681; 0.3466 0.6731 0.7425; 0.6700 0.9979 0.9888; 0.8331 0.4034 0.2498; 0.6640 0.6805 0.2549", "N": "0.0001 0.9994 0.1927; 0.1652 0.2383 0.2073; 0.9980 0.1556 0.4397; 0.1494 0.4052 0.4492; 0.9980 0.9906 0.6880; 0.1470 0.2205 0.6793; 0.0013 0.1651 0.9455; 0.1655 0.4138 0.9965; 0.0101 0.4878 0.2125; 0.1899 0.7863 0.1692; 0.9984 0.6698 0.4792; 0.1441 0.9074 0.4415; 0.0021 0.5202 0.6904; 0.1552 0.7563 0.7152; 0.9793 0.6550 0.9528; 0.1526 0.9304 0.9312; 0.3350 0.0089 0.2301; 0.5024 0.2488 0.2089; 0.3352 0.1797 0.4552; 0.5174 0.4077 0.4620; 0.3308 0.9792 0.6882; 0.5183 0.2344 0.6911; 0.3135 0.1705 0.9453; 0.4596 0.4129 0.9279; 0.3372 0.4857 0.2237; 0.5040 0.7755 0.1858; 0.3308 0.6943 0.4509; 0.5205 0.9145 0.4422; 0.3425 0.5148 0.6660; 0.5144 0.7648 0.6873; 0.3514 0.6551 0.9651; 0.4879 0.9169 0.9341; 0.6643 0.0065 0.1982; 0.8336 0.2242 0.2026; 0.6681 0.1583 0.4453; 0.8329 0.4096 0.4708; 0.6678 0.9925 0.6995; 0.8371 0.2073 0.6800; 0.6827 0.1739 0.9351; 0.8545 0.3984 0.9941; 0.6541 0.4996 0.2237; 0.8152 0.7794 0.1779; 0.6722 0.6729 0.4597; 0.8325 0.9161 0.4438; 0.6587 0.5289 0.6974; 0.8347 0.7598 0.6997; 0.6652 0.7077 0.9331; 0.8513 0.9204 0.9362"}}, "run_times": ["one phase's search with PET-MAD, and its r²SCAN+rVV10 relaxations in our DFT code, 2 runs (96 atoms): 236 to 328 s each on 4 vCPUs (AMD EPYC).", "one phase's r²SCAN+rVV10 relaxations in our DFT code as a clamped film, with starts and steps from PET-MAD (96 atoms): 97 s on 8 vCPUs (AMD EPYC).", "r²SCAN+rVV10 relaxations and responses to fields and strains, for 1 phase, in our DFT code (96 atoms): 2,433 s on 16 vCPUs (Intel Xeon).", "the phases relaxed again in r²SCAN, in our DFT code, with steps from PET-MAD (96 atoms): 187 s on 8 vCPUs (AMD EPYC).", "r²SCAN relaxations and responses to fields and strains, for 1 phase, in our DFT code (96 atoms): 443 s on 16 vCPUs (AMD EPYC).", "the phases relaxed again in PBEsol, in our DFT code, with steps from PET-MAD (96 atoms): 173 s on 8 vCPUs (Intel Xeon).", "PBEsol relaxations and responses to fields and strains, for 1 phase, in our DFT code (96 atoms): 740 s on 16 vCPUs (Intel Xeon).", "the phases relaxed again in LDA, in our DFT code, with steps from PET-MAD (96 atoms): 72 s on 8 vCPUs (AMD EPYC).", "LDA relaxations and responses to fields and strains, for 1 phase, in our DFT code (96 atoms): 1,488 s on 16 vCPUs (Intel Xeon).", "HSE06 single points in our DFT code, with a search for lower electronic states (96 atoms): 14 s on one H100."]}